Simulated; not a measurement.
{"formula": "TeSeO", "space_group": "P2_1/m", "property": "large polarons", "method": {"name": "r²SCAN+rVV10, by Fröhlich's model and Feynman's solution of it, from the band masses, the Born charges and the vibrations at Γ, with the response to a field in r²SCAN", "program": "dft", "known_error": "In our tests on six simple semiconductors and halides, the electrons' coupling lay within 20% of the value that follows from measurements in five (listed by Devreese, arXiv:cond-mat/0004497) and was half of it in CuCl (whose measured phonon we took from memory), and holes, edges of d or f bands and compounds of Pb, Bi or Po weren't tested."}, "notes": ["The values leave out spin–orbit coupling.", "The remaining notes are on the crystal's structure and ground state.", "The gap in r²SCAN+rVV10 is typically 20 to 30% too narrow, by our tests."], "caution": "Some of these results are doubtful; see the notes after them.", "structure": {"cell": {"a": 4.264, "b": 3.704, "c": 7.868, "beta": 96.28}, "sites": [["Te", "2e", 0.0633, 0.25, 0.3232], ["Se", "2e", 0.2778, 0.25, 0.8499], ["O", "2e", 0.7828, 0.25, 0.4998]], "relaxed_in": "r²SCAN+rVV10", "starting_structure": "a calculated one from the Alexandria database"}, "values": {"electron_frohlich_coupling": null, "electron_polaron_binding_meV": null, "electron_polaron_mass_m_e": null, "hole_frohlich_coupling": null, "hole_polaron_binding_meV": null, "hole_polaron_mass_m_e": null, "mean_longitudinal_polar_phonon_meV": null}, "ground_state": {"method": "r²SCAN+rVV10", "program": "dft", "energy_above_hull_meV_per_atom": 82, "magnetic_order": "none"}, "notes_on_the_results": {"notes": ["A vibration at Γ is imaginary, at 35i cm⁻¹, so the crystal would distort. That vibration's kinetic energy is 43% O, 36% Te and 21% Se. The model can't be solved with that vibration. ε∞, which doesn't depend on the vibrations, is 9.84."]}, "run_times": {"this_property": ["r²SCAN+rVV10 finite-difference Γ-point phonons with their ground state (6 atoms, 140 k-points): 37 s on 16 vCPUs (AMD EPYC).", "r²SCAN DFPT permittivity and Born charges with their ground state (6 atoms, 140 k-points, 400-point k-mesh for the density and further k-points of its own for the field's response): 34 s on 16 vCPUs (AMD EPYC).", "r²SCAN+rVV10 single point with band energies, 2 runs (6 atoms, 72 k-points, bands at 197 k-points): 8 s each on 16 vCPUs (AMD EPYC).", "r²SCAN+rVV10 single point with band energies, 5 runs (6 atoms, 72 k-points): from 5 s (bands at 1 k-point) to 7 s (bands at 20 k-points) on 4 vCPUs (AMD EPYC), summing to 31 s.", "Together these used 25 vCPU-minutes."]}}